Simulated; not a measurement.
{"formula": "NaVCl2F4", "space_group": "C2/m", "property": "spin–orbit splittings at the band edges", "method": {"name": "r²SCAN with spin–orbit coupling", "program": "dft", "known_error": "In our tests on 11 semiconductors with no atom heavier than tellurium, r²SCAN's split-off energies were typically 5% under the measured ones (in Carrier and Wei, arXiv:cond-mat/0403409), while its gaps are usually too narrow, and its spin splittings have had only one test against measurement (Sakano et al., arXiv:1205.3005)."}, "notes": ["The bands, and so the gap, were made self-consistent with spin–orbit coupling, with no atom moved.", "The crystal has an inversion, which with time reversal keeps every level twofold, so no band's spins are split.", "Coordinates of k are in the reciprocal axes of the conventional cell.", "The remaining notes are on the crystal's structure and ground state.", "The gap of a halide in r²SCAN is typically 25 to 35% too narrow, by our tests."], "values": {"r²SCAN_gap_without_the_coupling_eV": 1.73, "r²SCAN_gap_with_the_coupling_eV": 1.73, "valence_top_at": "zone-boundary point k = (0.5, 0.5, −0.5)", "conduction_bottom_at": "zone-boundary point k = (0.5, 0.5, −0.5)", "valence_spin_splitting_meV": 0, "valence_spin_splitting_coefficient_α_eV_Å": 0, "conduction_spin_splitting_meV": 0, "conduction_spin_splitting_coefficient_α_eV_Å": 0}, "structure": {"cell": {"a": 11.621, "b": 5.693, "c": 5.69, "beta": 118.11}, "sites": [["Na", "2a", 0, 0, 0], ["V", "2d", 0, 0.5, 0.5], ["Cl", "4i", 0.2809, 0, 0.3002], ["F", "8j", 0.0033, 0.2782, 0.725]], "relaxed_in": "r²SCAN", "starting_structure": "a calculated one, made by putting other elements into a structure from the Materials Project or the Crystallography Open Database and relaxing it with the learned potential PET-OMat"}, "ground_state": {"method": "r²SCAN", "program": "dft", "energy_above_hull_meV_per_atom": 31, "magnetic_order": "none"}, "notes_on_the_results": {"notes": ["Without the coupling, neither edge is a threefold level that lies clear of the other bands, so no split-off energy is given."]}, "run_times": {"this_property": ["r²SCAN+SOC single point with band energies (8 atoms, 60 k-points, with a search for the band edges over many further k-points): 13 s on 16 vCPUs (Intel Xeon)."]}}